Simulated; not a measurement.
{"formula": "ScMgCu4Ga2", "space_group": "P4/mmm", "property": "relaxed structure and formation energy", "method": {"name": "r²SCAN", "program": "dft", "known_error": "On alloys and other crystals with few anions or none in our tests, it missed measured formation enthalpies by 0.05 eV per atom and volumes by 1.5% on average. Its competing phases and elements may have used any of our builds. Put on one zero, their energies agreed within 0.13 meV per atom in nine of ten, but about one magnetic run in fifty ended in another state."}, "notes": ["A learned potential took the relaxation's first steps, and DFT finished it. No distortion of lower symmetry was looked for, except any that an order of spins or orbitals brings, so the crystal may be unstable against one.", "The hull is built from a list of measured and predicted phases of these elements, in the same method. Most of those were relaxed by a learned potential and then loosely by DFT, which in a few left the potential's cell as it was.", "In our tests the cohesive energies of 22 transition metals missed by 0.4 eV per atom on average, and a compound carries its elements' errors in proportion.", "The states at the Fermi level are averaged over about 0.1 eV.", "A label such as Ga1 counts that element's sites, in the structure's order.", "The formation energy is relative to hcp Sc (ferromagnetic in r²SCAN, unlike the real metal; the moments lower that metal by about 40 meV per Sc atom), hcp Mg, fcc Cu and α-Ga.", "Our list of phases has no other structure of this formula, so none was compared."], "structure": {"cell": {"a": 4.311, "c": 6.089}, "sites": [["Sc", "1a", 0, 0, 0], ["Mg", "1d", 0.5, 0.5, 0.5], ["Cu", "4i", 0, 0.5, 0.2542], ["Ga", "1b", 0, 0, 0.5], ["Ga", "1c", 0.5, 0.5, 0]], "relaxed_in": "r²SCAN", "before_relaxation": {"source": "a calculated one from the Open Quantum Materials Database", "space_group": "P4/mmm", "cell": {"a": 4.341, "c": 6.155}, "sites": [["Sc", "1a", 0, 0, 0], ["Mg", "1d", 0.5, 0.5, 0.5], ["Cu", "4i", 0, 0.5, 0.2546], ["Ga", "1b", 0, 0, 0.5], ["Ga", "1c", 0.5, 0.5, 0]]}}, "values": {"formation_energy_eV_per_atom": -0.248, "energy_above_hull_meV_per_atom": 80, "cohesive_energy_eV_per_atom": 3.62, "band_gap_eV": 0.0, "states_at_fermi_level_per_eV_per_atom": 0.26, "unenhanced_sommerfeld_coefficient_mJ_per_K2_per_mol_of_atoms": 0.62, "density_g_per_cm3": 6.79, "volume_Å3_per_atom": 14.14, "magnetic_order": "none", "dimensions_of_bonding": 3, "is_polar": false, "nearest_neighbours_Å": {"Cu–Ga": 2.62, "Mg–Cu": 2.62, "Sc–Cu": 2.65}, "neighbours": {"Sc": "8 Cu at 2.65 Å and 6 Ga (2 at 3.04 and 4 at 3.05 Å)", "Mg": "8 Cu at 2.62 Å and 6 Ga (2 at 3.04 and 4 at 3.05 Å)", "Cu": "2 Mg at 2.62 Å, 4 Ga (2 at 2.62 and 2 at 2.65 Å), 2 Sc at 2.65 Å and 6 Cu (1 at 2.99, 4 at 3.05 and 1 at 3.10 Å)", "Ga1": "8 Cu at 2.62 Å, 2 Sc at 3.04 Å and 4 Mg at 3.05 Å", "Ga2": "8 Cu at 2.65 Å, 2 Mg at 3.04 Å and 4 Sc at 3.05 Å"}, "lowest_mixture_of_other_formulas": [{"formula": "Sc3Cu8Ga4", "space_group": "Fm-3m", "share_of_atoms": 0.417, "formation_energy_eV_per_atom": -0.37, "structure_is_by_analogy": true}, {"formula": "Mg2Cu3Ga", "space_group": "P6_3/mmc", "share_of_atoms": 0.375, "formation_energy_eV_per_atom": -0.238, "structure_is_from": "Alexandria"}, {"formula": "Sc2CuGa3", "space_group": "P3m1", "share_of_atoms": 0.125, "formation_energy_eV_per_atom": -0.629, "structure_is_by_analogy": true}, {"formula": "Cu5Ga", "space_group": "P-62m", "share_of_atoms": 0.083, "formation_energy_eV_per_atom": -0.075, "structure_is_by_analogy": true}], "energy_above_that_mixture_meV_per_atom": 80}, "notes_on_the_results": {"notes": ["No lower state came from starting with parallel or opposed spins."]}, "run_times": {"relaxation_and_ground_state": ["The learned potential PET-MAD, first guess at the structure, which DFT may not use (8 atoms): 14 s on 4 vCPUs (Intel Xeon).", "r²SCAN single point, 10 runs: from 11 s (8 atoms, 96 k-points, spin-polarised) to 54 s (16 atoms, 128 k-points, spin-polarised, light settings) on 4 vCPUs (Intel Xeon), summing to 4.0 min.", "r²SCAN relaxation (8 atoms, 360 k-points, 5 steps): 23 s on 4 vCPUs (Intel Xeon).", "r²SCAN single point with band energies (8 atoms, 392 k-points, bands at 193 k-points): 19 s on 4 vCPUs (Intel Xeon).", "Together these used 20 vCPU-minutes."]}}